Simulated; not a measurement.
{"formula": "Be4Te3Se", "space_group": "P-4m2", "property": "point defect", "of": {"defect": "Te on Se's site"}, "method": {"name": "HSE06 supercell at one k-point, with the atoms held where r²SCAN left them after a search in PBEsol, and corrected for its size", "program": "VASP 6.6.1, with our DFT code for the band gap and the permittivities, and pydefect 0.10.1 for the correction"}, "notes": ["Charges from +2 to −2 were calculated, in a supercell of 64 atoms whose images lie 11.1 Å apart. There, at one mean-value k-point, away from Γ, VASP relaxed 14 defect structures with PBEsol, and then, with r²SCAN, the best at each charge that the defect held. A relaxation stops, often at its first step in the second functional, once it is predicted to gain under 4 meV more in the first or 8 meV in the second, and that gain is counted. One that runs out of steps may have up to 50 meV left. The size correction (after Kumagai and Oba) uses a static permittivity of 8.1 to 8.2 by axis.", "An electron that might trap itself beside it wasn't sought. Only the nearest neighbours are listed, so longer bonds may be left out.", "The remaining notes are on the crystal's structure and ground state.", "The gap in r²SCAN is typically 20 to 30% too narrow, by our tests.", "With spin–orbit coupling a gap in r²SCAN is usually too narrow, so it needn't be nearer the real one than the gap without."], "caution": "Some of these results are doubtful; see the notes after them.", "structure": {"cell": {"a": 3.92, "c": 11.049}, "sites": [["Be", "2g", 0, 0.5, 0.13], ["Be", "2g", 0, 0.5, 0.6103], ["Te", "1a", 0, 0, 0], ["Te", "2f", 0.5, 0.5, 0.2595], ["Se", "1d", 0, 0, 0.5]], "relaxed_in": "r²SCAN", "starting_structure": "a calculated one, made by putting other elements into a structure from the Materials Project or the Crystallography Open Database and relaxing it with the learned potential PET-OMat"}, "values": {"host_band_gap_eV": 2.63, "stable_charges": [0], "transition_levels": []}, "ground_state": {"method": "r²SCAN", "program": "our DFT code", "energy_above_hull_meV_per_atom": 28, "magnetic_order": "none"}, "notes_on_the_results": {"notes": ["VASP then ran HSE06 on one of the defect's structures and on the perfect cell, with the atoms held. Those are the states that were stable in r²SCAN or might become so, and the hybrid hasn't tested any other charge. The valence-band top is the perfect cell's highest level, moved by r²SCAN's step from its k-point to the true top, and the gap of 2.6 eV is HSE06's by our DFT code. These values leave out spin–orbit coupling, which narrows the ground state's gap by 0.28 eV.", "The defect is neutral at every Fermi level, with no level found in the gap. No positive state was found to be stable in the gap. No negative state was found to be stable in the gap.", "Counting from the valence-band top, the study from r²SCAN's energies, in the same gap, has no level in the gap.", "At a charge of 0, it has 4 Be at 2.45 Å, where Se had 4 Be at 2.31 Å.", "HSE06 often makes so wide a gap too narrow, by a few tenths of an eV or, in the widest, by over 2 eV, so levels may lie further from one edge or both than is given, and one just inside the true gap may be missed."], "on_the_method": {"known_error": "This sort of defect wasn't checked systematically, but donors' levels deeper than 0.1 eV were 0.3 eV from measured ones on average, and anion vacancies' 0.5 eV."}}, "run_times": {"this_property": ["Our DFT code, r²SCAN single point (8 atoms, 50 k-points): 6 s on 4 vCPUs (AMD EPYC).", "Our DFT code, HSE06 single point with band energies (8 atoms, 50 k-points, bands at 3 k-points): 40 s on 16 vCPUs (AMD EPYC).", "Our DFT code, r²SCAN single point with band energies (8 atoms, 128 k-points, bands at 4 k-points): 10 s on 4 vCPUs (AMD EPYC).", "Our DFT code, r²SCAN DFPT Γ-point phonons, permittivity and Born charges with their ground state (8 atoms, 100 k-points, further k-points of its own for the field's response): 30 s on 16 vCPUs (AMD EPYC).", "pydefect, finite-size charge corrections, 11 runs: 3 s each on 4 vCPUs (AMD EPYC), summing to 33 s.", "Its runs, timed or not, include those on the perfect crystal, and the semilocal search for the defect's structures."]}}